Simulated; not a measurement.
{"formula": "Cs2LiY(BH4)6", "space_group": "Fm-3", "property": "electric field gradients and quadrupole couplings", "method": {"name": "r²SCAN", "program": "dft", "known_error": "In our tests on 74 crystals, 83 quadrupole couplings of various elements lay typically 10% from the measured ones, and within 25% four times in five, though small ones can be far off."}, "notes": ["The gradients are for atoms at rest. Vzz is the tensor's principal value of largest size. A coupling is the size of eQVzz/h, for the isotope's tabulated quadrupole moment Q (Stone, IAEA, INDC(NDS)-0833, 2021). A site's number counts its element's sites in the structure's order.", "Our tests had no ²H.", "The remaining notes are on the crystal's structure and ground state.", "The gap in r²SCAN is typically 20 to 30% too narrow, by our tests."], "caution": "Some of these results are doubtful; see the notes after them.", "values": {"sites": {"Cs": {"Vzz_1e21_V_per_m2": 0.0}, "Li": {"Vzz_1e21_V_per_m2": 0.0}, "Y": {"Vzz_1e21_V_per_m2": 0.0}, "B": {"Vzz_1e21_V_per_m2": -0.69, "asymmetry": 0.98, "isotope": "11B", "quadrupole_coupling_size_MHz": 0.676, "highest_NQR_line_MHz": 0.389}, "H1": {"Vzz_1e21_V_per_m2": 1.86, "asymmetry": 0.03, "isotope": "2H", "quadrupole_coupling_size_MHz": 0.129, "highest_NQR_line_MHz": 0.097}, "H2": {"Vzz_1e21_V_per_m2": 1.65, "asymmetry": 0.23, "isotope": "2H", "quadrupole_coupling_size_MHz": 0.114, "highest_NQR_line_MHz": 0.092}}}, "structure": {"cell": {"a": 11.099}, "sites": [["Cs", "8c", 0.25, 0.25, 0.25], ["Li", "4a", 0, 0, 0], ["Y", "4b", 0.5, 0.5, 0.5], ["B", "24e", 0.2507, 0, 0], ["H", "48h", 0, 0.0911, 0.1909], ["H", "48h", 0, 0.1851, 0.4092]], "relaxed_in": "r²SCAN", "starting_structure": "a calculated one from the Materials Cloud three-dimensional crystals database, as copied in the data set Massive Atomic Diversity"}, "ground_state": {"method": "r²SCAN", "program": "dft", "energy_above_hull_meV_per_atom": 0, "magnetic_order": "none"}, "notes_on_the_results": {"notes": ["By Löwdin's projections, B's p orbital along the axis of Vzz holds 0.98 electrons, and the two across it 0.89 each on average. These counts move charge from anions to cations, so they compare only between sites with like neighbours, and to about 0.03 electron. In our tests an imbalance of under 0.2 electron followed the gradient poorly.", "Where the asymmetry is near 1, Vzz's sign and axis say little."]}, "run_times": {"this_property": ["r²SCAN single point with electric field gradients (34 atoms, 5×5×5 k-mesh): 8 s on 4 vCPUs (AMD EPYC).", "r²SCAN single point (34 atoms, 5×5×5 k-mesh): 12 s on 4 vCPUs (AMD EPYC).", "Together these used 80 vCPU-seconds."]}}